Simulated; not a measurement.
{"material": "amorphous SiO₂/largely crystalline HfO₂ with an oxide layer of 50% W and 50% Zr, at 10.9×10¹⁴ cations/cm²", "family": "thinner and thicker dipole layers between amorphous silica and largely crystalline hafnia", "design": {"dopant": "Zr", "codopant": "W", "share": 50, "cations": 12}, "added_cations_1e14_per_cm2": {"W": 5.44, "Zr": 5.44}, "method": "Learned potentials made this structure. NEP89 quenched the two films, and PET-MAD relaxed them, and then, with every mass set to 25 u, melted the middle of the stack at 5000 K, held it at 3200 K for 4.5 ps, cooled it to 1400 K in 9 ps and then to 100 K, and relaxed it. r²SCAN at 500 eV (PAW, Γ point, dipole correction) then relaxed it for up to 12 steps, towards 0.12 eV/Å. Atoms tagged 0 stayed where the potentials put them, and those tagged 2 moved as one body. The undoped stacks' and crystalline oxides' values were calculated beforehand in the DFT code, with the same PAW files. A threshold shift is the vacuum step of a blank, which is the same stack with a layer of HfO₂, less this stack's. The blank's layer has as many cations as this one. What HSE06 adds to the blank is taken from a blank with eight. No cell was tested for whether bonds still join the silica to the hafnia.", "check_against_measurements": "At this dose the method failed its check. With La, Al and Y, mean shifts from the blank were 0.37 V off, where predicting no shift gives 0.29, though the three came out in the measured order. From the stack with no layer, which wasn't the check's zero, they were 0.20 V off. The measured values were interpolated or scaled from other doses, and the other elements and quantities are unchecked at this one. No measured shift was compared for W. No measured shift was compared for Zr.", "limits": "There is no silicon channel, gate metal or fixed charge, and the layer was put at the interface by hand. The potentials have no explicit long-range electrostatics. PET-MAD's energies favour large dipoles more than r²SCAN's do, so it probably exaggerates differences between layers. The slab's free faces can set its gap. The melt's height is fixed by an assumed volume for each oxide, which the added thickness mostly repeats.", "note": "This is one small glass. Its step scatters from glass to glass by 0.6 to 1.2 V, depending on the layer, so only the mean of many is a prediction. A state's shares are as the DFT code divides it among the atoms, and another division would give other shares.", "zero_of_the_shifts": "The blank only adds HfO₂ to HfO₂, which should shift nothing, yet its vacuum step lies 0.41 ± 0.05 V from that of the stack with no layer, for an unknown cause. So the zero of these shifts is unsure by about that much, and those from the blank were mostly more negative than the measured ones. This layer's mean shift is negative from the blank and positive from the stack with no layer, so the calculation doesn't show which way it moves a threshold.", "threshold_shift_of_all_cells_V": {"mean": -0.16, "standard_error": 0.068, "cells": 128, "mean_from_the_stack_with_no_layer": 0.25}, "r2SCAN": {"vacuum_step_hafnia_less_silica_eV": -1.328, "slab_gap_eV": 2.937, "highest_filled_state_shares": {"O": 0.94, "Si": 0.0, "Hf": 0.06, "W": 0.0, "Zr": 0.0}, "lowest_empty_state_shares": {"O": 0.38, "Si": 0.03, "Hf": 0.0, "W": 0.58, "Zr": 0.01}, "threshold_shift_V": -0.556, "largest_force_left_eV_per_angstrom": 0.116, "dopants": {"W": {"effective_coordination_number": 4.65, "oxygen_bond_angstrom": 1.84, "share_of_its_oxygens_on_Si": 0.23, "share_of_its_oxygens_on_Hf": 0.33}, "Zr": {"effective_coordination_number": 5.33, "oxygen_bond_angstrom": 2.076, "share_of_its_oxygens_on_Si": 0.24, "share_of_its_oxygens_on_Hf": 0.4}}, "Si_O_Si_bridges": 42, "oxygens_on_one_Si": 12, "O_O_bonds": 0}, "structure_from_the_learned_potentials": {"cell_angstrom": [10.5, 10.5, 32.0], "elements": "O O O Si O O O Si Si Si O O O O Si O O O O O O O O O O Si Si O O O Si Si O Si O O Si O O O Si Si Si O Si O O Si O O O O O O O O Si O Si O O Si Si O Si O Si Si O Si O O O Hf O O Hf O O Hf O O O Hf O O Hf Hf Hf O O Hf Hf O O O Hf Hf O O O O O O O Hf O Hf Hf Hf O O O O O O O Hf O O Hf O O Hf O Hf O O O Hf Hf O Hf O O O O O O O O Hf Hf O O O O O O W O Zr W O O Zr O O O O W Zr W O W O O O O O O O O O O O Zr Zr O O W O Zr O O O", "tags": "100111011010110110000010100110101110001000001010011100100010110000110111221221111112122221112211212222122111121212221111221121111111212112222121111111111111111111111111111111111111111111", "positions_angstrom": [[9.117, 9.237, 11.729], [8.244, 7.063, 5.304], [1.873, 1.411, 7.123], [1.63, 3.825, 11.419], [1.983, 3.311, 12.912], [2.486, 6.703, 10.34], [1.326, 9.439, 7.392], [7.407, 6.228, 11.194], [9.839, 2.607, 9.81], [7.905, 9.722, 8.599], [7.076, 2.809, 12.412], [9.821, 8.393, 6.582], [6.994, 7.774, 11.501], [8.996, 1.343, 13.544], [4.308, 3.884, 6.512], [6.604, 5.86, 15.95], [5.433, 3.342, 10.41], [9.495, 9.501, 8.928], [7.973, 9.884, 5.388], [5.726, 4.216, 5.788], [7.394, 2.097, 5.656], [3.8, 10.243, 7.617], [7.383, 0.592, 15.532], [7.485, 3.846, 7.705], [7.529, 5.941, 9.585], [7.238, 3.66, 6.092], [0.405, 1.994, 6.872], [0.707, 2.735, 10.653], [5.904, 8.622, 13.767], [1.698, 5.361, 7.859], [4.4, 8.051, 13.506], [2.68, 9.256, 8.24], [2.909, 4.01, 10.421], [2.58, 8.204, 11.006], [8.851, 1.708, 10.784], [7.784, 0.582, 7.718], [1.443, 4.853, 6.328], [3.001, 4.612, 5.818], [4.564, 3.554, 12.915], [8.394, 4.509, 5.314], [8.338, 4.94, 8.563], [3.43, 1.327, 7.512], [1.965, 6.646, 8.798], [0.536, 7.417, 8.855], [7.49, 9.31, 11.422], [4.382, 4.26, 8.116], [9.236, 4.094, 9.612], [0.031, 8.687, 7.984], [7.431, 8.528, 7.56], [2.558, 9.406, 9.882], [0.692, 10.0, 13.866], [7.102, 0.168, 12.225], [0.649, 3.451, 6.235], [0.347, 5.81, 5.525], [7.061, 9.74, 9.923], [4.195, 2.248, 6.425], [9.213, 5.822, 5.84], [9.158, 5.789, 7.467], [5.824, 3.734, 11.94], [9.852, 1.128, 5.992], [5.115, 7.951, 16.367], [8.895, 0.391, 14.889], [8.248, 0.815, 6.164], [3.086, 7.684, 8.179], [8.273, 8.459, 6.145], [10.147, 2.132, 8.267], [10.138, 5.62, 12.785], [4.11, 3.405, 9.494], [3.798, 1.894, 8.984], [8.038, 1.529, 12.219], [1.18, 8.432, 11.829], [6.302, 5.284, 11.883], [9.16, 1.01, 24.421], [5.237, 9.847, 25.122], [9.812, 5.805, 22.475], [3.963, 2.704, 26.319], [5.436, 6.167, 24.809], [5.045, 9.752, 22.931], [9.554, 7.898, 24.0], [4.462, 0.491, 19.379], [2.655, 7.574, 16.457], [2.125, 4.46, 21.049], [5.122, 7.716, 20.841], [2.856, 7.73, 26.065], [6.153, 6.025, 18.942], [1.068, 4.38, 24.626], [5.33, 2.634, 24.779], [7.79, 0.967, 25.957], [0.398, 6.376, 24.609], [8.225, 9.641, 22.676], [7.62, 8.774, 17.481], [8.878, 3.742, 22.126], [2.616, 4.383, 25.928], [3.417, 9.685, 26.514], [8.902, 3.838, 24.174], [7.207, 7.021, 23.72], [10.498, 2.578, 24.886], [3.145, 0.662, 22.464], [6.035, 8.116, 25.61], [6.885, 5.955, 26.306], [3.822, 4.287, 24.283], [6.35, 4.353, 24.402], [1.581, 3.307, 18.617], [8.75, 9.488, 25.919], [1.162, 8.325, 25.156], [10.204, 4.365, 18.455], [1.087, 0.584, 21.673], [6.807, 0.5, 22.321], [3.76, 3.845, 22.249], [8.011, 7.589, 25.48], [1.066, 0.871, 19.162], [9.159, 2.637, 26.438], [10.039, 4.543, 13.961], [1.485, 2.713, 26.491], [1.586, 6.138, 26.37], [1.14, 0.721, 24.95], [2.326, 7.593, 20.64], [8.546, 7.645, 22.128], [7.396, 5.763, 21.405], [4.719, 5.879, 22.464], [10.247, 9.817, 24.357], [3.89, 7.757, 24.407], [1.94, 6.64, 23.107], [3.504, 3.805, 18.884], [6.174, 0.024, 26.696], [1.143, 2.423, 20.858], [7.708, 8.251, 20.281], [2.358, 2.498, 22.755], [5.005, 2.276, 22.665], [3.527, 8.057, 22.346], [1.225, 9.477, 20.364], [0.521, 5.618, 16.918], [7.922, 4.281, 25.804], [2.727, 4.836, 15.314], [6.453, 0.906, 24.392], [3.334, 9.955, 20.757], [10.244, 3.111, 16.832], [6.684, 2.72, 26.287], [9.315, 6.013, 25.816], [3.84, 0.908, 24.443], [4.041, 5.995, 26.328], [1.007, 6.214, 21.386], [2.715, 1.103, 26.09], [6.273, 0.403, 18.192], [4.32, 6.553, 14.089], [4.734, 2.663, 15.307], [10.474, 7.025, 13.653], [1.928, 2.408, 15.468], [6.168, 10.455, 20.487], [3.496, 9.289, 16.289], [3.378, 2.107, 20.449], [0.881, 1.382, 17.199], [7.494, 9.622, 19.081], [8.818, 5.977, 11.946], [9.862, 3.473, 20.261], [6.626, 9.068, 15.558], [3.468, 1.039, 13.51], [3.864, 8.236, 11.974], [8.761, 9.278, 14.431], [4.297, 2.05, 18.024], [5.746, 6.06, 20.749], [5.864, 1.697, 16.617], [6.767, 4.941, 17.423], [2.169, 10.462, 16.375], [3.344, 2.613, 14.092], [7.641, 2.24, 21.927], [5.022, 10.393, 15.854], [3.398, 8.966, 14.431], [0.326, 5.984, 19.473], [10.378, 8.188, 21.342], [3.132, 5.74, 18.347], [0.926, 8.756, 18.549], [4.82, 4.413, 20.427], [2.278, 9.416, 23.014], [7.188, 3.2, 17.059], [10.45, 2.733, 22.613], [1.55, 6.955, 18.134], [4.131, 6.06, 16.026], [4.922, 4.454, 17.378], [8.922, 0.023, 19.315], [10.337, 8.781, 13.052], [3.866, 9.572, 18.126], [0.834, 4.223, 15.445], [8.414, 5.229, 18.14], [0.777, 5.192, 11.707], [9.948, 0.596, 16.074]]}, "structure_after_r2SCAN": {"cell_angstrom": [10.5, 10.5, 32.0], "elements": "O O O Si O O O Si Si Si O O O O Si O O O O O O O O O O Si Si O O O Si Si O Si O O Si O O O Si Si Si O Si O O Si O O O O O O O O Si O Si O O Si Si O Si O Si Si O Si O O O Hf O O Hf O O Hf O O O Hf O O Hf Hf Hf O O Hf Hf O O O Hf Hf O O O O O O O Hf O Hf Hf Hf O O O O O O O Hf O O Hf O O Hf O Hf O O O Hf Hf O Hf O O O O O O O O Hf Hf O O O O O O W O Zr W O O Zr O O O O W Zr W O W O O O O O O O O O O O Zr Zr O O W O Zr O O O", "tags": "100111011010110110000010100110101110001000001010011100100010110000110111221221111112122221112211212222122111121212221111221121111111212112222121111111111111111111111111111111111111111111", "positions_angstrom": [[9.179, 9.204, 11.648], [8.244, 7.063, 5.304], [1.873, 1.411, 7.123], [1.649, 3.829, 11.399], [1.968, 3.35, 12.921], [2.527, 6.671, 10.313], [1.326, 9.439, 7.392], [7.434, 6.236, 11.143], [9.855, 2.615, 9.801], [7.905, 9.722, 8.599], [7.114, 2.796, 12.391], [9.821, 8.393, 6.582], [7.03, 7.777, 11.4], [9.097, 1.331, 13.476], [4.308, 3.884, 6.512], [6.831, 5.769, 15.696], [5.501, 3.34, 10.346], [9.495, 9.501, 8.928], [7.973, 9.884, 5.388], [5.726, 4.216, 5.788], [7.394, 2.097, 5.656], [3.8, 10.243, 7.617], [7.493, 0.485, 15.387], [7.485, 3.846, 7.705], [7.509, 5.941, 9.541], [7.238, 3.66, 6.092], [0.405, 1.994, 6.872], [0.726, 2.738, 10.639], [6.04, 8.513, 13.619], [1.698, 5.361, 7.859], [4.532, 7.96, 13.348], [2.68, 9.256, 8.24], [2.948, 3.986, 10.429], [2.665, 8.179, 10.954], [8.872, 1.702, 10.753], [7.784, 0.582, 7.718], [1.443, 4.853, 6.328], [3.001, 4.612, 5.818], [4.585, 3.563, 12.795], [8.394, 4.509, 5.314], [8.338, 4.94, 8.563], [3.43, 1.327, 7.512], [1.965, 6.646, 8.798], [0.536, 7.417, 8.855], [7.539, 9.307, 11.399], [4.382, 4.26, 8.116], [9.244, 4.101, 9.61], [0.031, 8.687, 7.984], [7.431, 8.528, 7.56], [2.586, 9.412, 9.872], [0.756, 9.992, 13.765], [7.172, 0.153, 12.231], [0.649, 3.451, 6.235], [0.347, 5.81, 5.525], [7.069, 9.784, 9.924], [4.195, 2.248, 6.425], [9.213, 5.822, 5.84], [9.158, 5.789, 7.467], [5.887, 3.732, 11.875], [9.852, 1.128, 5.992], [5.239, 7.829, 16.187], [9.01, 0.322, 14.78], [8.248, 0.815, 6.164], [3.086, 7.684, 8.179], [8.273, 8.459, 6.145], [10.147, 2.132, 8.267], [10.156, 5.623, 12.71], [4.139, 3.396, 9.487], [3.798, 1.894, 8.984], [8.087, 1.522, 12.193], [1.28, 8.388, 11.788], [6.362, 5.277, 11.858], [9.414, 0.807, 24.139], [5.491, 9.644, 24.84], [10.058, 5.603, 22.187], [4.217, 2.501, 26.037], [5.69, 5.964, 24.527], [5.291, 9.545, 22.666], [9.806, 7.698, 23.721], [4.647, 0.341, 19.151], [2.785, 7.448, 16.205], [2.393, 4.266, 20.707], [5.378, 7.544, 20.568], [3.11, 7.527, 25.783], [6.325, 5.901, 18.649], [1.322, 4.177, 24.344], [5.584, 2.431, 24.497], [8.044, 0.764, 25.675], [0.653, 6.173, 24.327], [8.458, 9.444, 22.418], [7.816, 8.639, 17.251], [9.111, 3.56, 21.847], [2.87, 4.18, 25.646], [3.671, 9.482, 26.232], [9.15, 3.633, 23.894], [7.458, 6.812, 23.433], [10.752, 2.375, 24.604], [3.352, 0.486, 22.223], [6.289, 7.912, 25.328], [7.139, 5.752, 26.024], [4.076, 4.084, 24.001], [6.604, 4.15, 24.12], [1.752, 3.101, 18.326], [9.004, 9.285, 25.637], [1.416, 8.122, 24.874], [10.37, 4.206, 18.188], [1.305, 0.389, 21.459], [7.052, 0.308, 22.057], [4.0, 3.644, 21.966], [8.265, 7.386, 25.198], [1.303, 0.685, 18.97], [9.413, 2.434, 26.156], [10.028, 4.508, 13.842], [1.739, 2.51, 26.209], [1.84, 5.936, 26.088], [1.394, 0.518, 24.668], [2.569, 7.415, 20.367], [8.791, 7.447, 21.857], [7.643, 5.593, 21.081], [4.97, 5.675, 22.17], [10.501, 9.614, 24.075], [4.144, 7.554, 24.125], [2.2, 6.403, 22.831], [3.661, 3.671, 18.64], [6.428, -0.179, 26.414], [1.35, 2.228, 20.599], [7.985, 8.128, 20.025], [2.579, 2.334, 22.503], [5.238, 2.066, 22.372], [3.791, 7.88, 22.071], [1.468, 9.286, 20.148], [0.681, 5.459, 16.644], [8.176, 4.078, 25.522], [2.911, 4.631, 15.15], [6.707, 0.703, 24.11], [3.579, 9.776, 20.535], [10.401, 2.972, 16.566], [6.938, 2.517, 26.005], [9.569, 5.81, 25.534], [4.094, 0.705, 24.161], [4.295, 5.792, 26.046], [1.259, 6.033, 21.113], [2.969, 0.9, 25.808], [6.427, 0.249, 17.956], [4.414, 6.463, 13.917], [4.879, 2.454, 15.068], [10.524, 7.002, 13.592], [2.084, 2.239, 15.299], [6.382, 10.28, 20.235], [3.641, 9.169, 16.098], [3.573, 1.927, 20.222], [1.055, 1.249, 17.021], [7.7, 9.494, 18.848], [8.86, 6.016, 11.861], [10.071, 3.286, 19.983], [6.765, 8.948, 15.409], [3.514, 1.003, 13.177], [4.015, 8.18, 11.818], [8.864, 9.213, 14.304], [4.445, 1.907, 17.806], [5.973, 5.882, 20.468], [6.02, 1.605, 16.437], [6.968, 4.819, 17.148], [2.29, 10.315, 16.202], [3.451, 2.514, 13.931], [7.876, 2.053, 21.664], [5.144, 10.272, 15.682], [3.526, 8.894, 14.236], [0.544, 5.794, 19.216], [10.637, 7.989, 21.107], [3.296, 5.577, 18.02], [1.054, 8.579, 18.347], [5.055, 4.226, 20.133], [2.503, 9.196, 22.732], [7.398, 3.073, 16.769], [10.68, 2.553, 22.326], [1.682, 6.812, 17.855], [4.254, 5.915, 15.844], [5.136, 4.289, 17.116], [9.097, -0.045, 19.028], [10.412, 8.755, 12.966], [3.993, 9.422, 17.942], [0.968, 4.057, 15.17], [8.59, 5.086, 17.924], [0.803, 5.205, 11.636], [10.06, 0.459, 15.97]]}, "run_times": ["melt and quench of 2 cells with the learned potential PET-MAD, 64 runs (186 atoms): 4,592 to 6,851 s each on 4 vCPUs (AMD EPYC).", "r²SCAN relaxation, 128 runs (186 atoms): 148 to 1,033 s each on 16 vCPUs (AMD EPYC, Intel Xeon).", "HSE06 single point, 4 runs (186 atoms): 611 to 1,264 s each on 16 vCPUs (AMD EPYC, Intel Xeon)."]}